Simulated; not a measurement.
{"material": "amorphous SiO₂/largely crystalline HfO₂ with an oxide layer of 75% Rb and 25% U", "family": "dipole layers between amorphous silica and largely crystalline hafnia", "design": {"dopant": "Rb", "codopant": "U", "share": 25}, "added_cations_1e14_per_cm2": {"Rb": 5.44, "U": 1.81}, "method": "Learned potentials made this structure. NEP89 quenched the two films, and PET-MAD relaxed them, and then, with every mass set to 25 u, melted the middle of the stack at 5000 K, held it at 3200 K for 4.5 ps, cooled it to 1400 K in 9 ps and then to 100 K, and relaxed it. r²SCAN at 500 eV (PAW, Γ point, dipole correction) then relaxed it for up to 12 steps, towards 0.12 eV/Å. Atoms tagged 0 stayed where the potentials put them, and those tagged 2 moved as one body. The undoped stacks' and crystalline oxides' values were calculated beforehand in the DFT code, with the same PAW files. A threshold shift is the vacuum step of a blank, which is the same stack with a layer of HfO₂, less this stack's.", "check_against_measurements": "This method missed its check: for six elements, differences between mean shifts were 0.32 V off, where 0.25 was allowed and predicting no change gives 0.44. That supports a large change's direction, and not its size. The other quantities are unchecked. No measured shift was compared for Rb. No measured shift was compared for U.", "limits": "There is no silicon channel, gate metal or fixed charge, and the layer was put at the interface by hand. The potentials have no explicit long-range electrostatics. PET-MAD's energies favour large dipoles more than r²SCAN's do, so it probably exaggerates differences between layers. The slab's free faces can set its gap. The melt's height is fixed by an assumed volume for each oxide, which the added thickness mostly repeats.", "note": "This is one small glass. Its step scatters from glass to glass by 0.6 to 1.2 V, depending on the layer, so only the mean of many is a prediction. A state's shares are as the DFT code divides it among the atoms, and another division would give other shares.", "zero_of_the_shifts": "The blank only adds HfO₂ to HfO₂, which should shift nothing, yet its vacuum step lies 0.26 ± 0.05 V from that of the stack with no layer, for an unknown cause. So the zero of these shifts is unsure by about that much, and those from the blank were mostly more negative than the measured ones.", "threshold_shift_of_all_cells_V": {"mean": -1.321, "standard_error": 0.109, "cells": 113, "mean_from_the_stack_with_no_layer": -1.048}, "r2SCAN": {"vacuum_step_hafnia_less_silica_eV": -1.77, "slab_gap_eV": 1.77, "highest_filled_state_shares": {"O": 0.94, "Si": 0.04, "Hf": 0.0, "Rb": 0.03, "U": 0.0}, "lowest_empty_state_shares": {"O": 0.09, "Si": 0.0, "Hf": 0.0, "Rb": 0.0, "U": 0.9}, "threshold_shift_V": 1.003, "largest_force_left_eV_per_angstrom": 0.227, "dopants": {"Rb": {"effective_coordination_number": 5.58, "oxygen_bond_angstrom": 2.9, "share_of_its_oxygens_on_Si": 0.52, "share_of_its_oxygens_on_Hf": 0.36}, "U": {"effective_coordination_number": 4.38, "oxygen_bond_angstrom": 1.99, "share_of_its_oxygens_on_Si": 0.1, "share_of_its_oxygens_on_Hf": 0.6}}, "Si_O_Si_bridges": 47, "oxygens_on_one_Si": 3, "O_O_bonds": 0}, "structure_from_the_learned_potentials": {"cell_angstrom": [10.5, 10.5, 30.0], "elements": "O Si Si O O Si Si O O Si O O O O O O Si Si O O O O O Si O O O O O Si O O Si Si Si O O O O O Si O Si O O Si O Si O O O O O O Si Si Si O Si O Si O O O O O Si Si Si O O O O O Hf O O O O O Hf O Hf O Hf O O O O Hf O O O O O Hf O Hf Hf O Hf O O Hf Hf O O O O Hf O O Hf O O Hf Hf O Hf Hf O Hf Hf O O O Hf O O O O Hf O Hf O O Hf Hf O O O O O O Rb Rb O U U O Rb O Rb O O Rb O Rb O O O", "tags": "10001001011011011111001100001111101001110010110010011001110010110010011122221221212122121122222112222121121211221221121211111121211221122211111111111111111111111", "positions_angstrom": [[1.919, 3.005, 10.871], [0.858, 0.258, 6.71], [0.683, 7.931, 6.362], [0.767, 7.976, 7.992], [3.802, 4.162, 9.42], [5.648, 7.048, 6.617], [1.409, 3.101, 6.775], [4.479, 6.148, 12.539], [6.904, 7.275, 5.564], [3.06, 1.789, 13.048], [0.156, 9.308, 12.305], [8.52, 2.298, 8.238], [3.574, 1.472, 14.505], [5.321, 0.136, 11.585], [2.857, 6.079, 8.082], [2.358, 0.328, 12.418], [3.136, 6.64, 13.361], [4.962, 1.519, 10.783], [8.997, 7.406, 11.403], [1.912, 9.037, 10.364], [10.346, 3.455, 6.517], [1.143, 9.414, 5.828], [2.023, 3.045, 13.2], [9.398, 8.976, 11.286], [4.306, 6.373, 5.961], [8.108, 4.556, 7.016], [7.948, 8.412, 7.649], [8.141, 2.042, 5.764], [8.004, 9.772, 11.684], [7.68, 2.63, 9.602], [8.169, 4.98, 11.924], [2.035, 5.48, 10.76], [5.202, 6.908, 11.318], [8.178, 8.204, 6.028], [6.445, 9.54, 11.227], [1.36, 10.481, 8.233], [1.685, 6.778, 5.834], [4.324, 2.318, 12.059], [6.432, 9.313, 9.644], [3.68, 6.874, 14.863], [8.206, 0.493, 6.318], [6.148, 6.028, 7.765], [9.066, 3.609, 12.125], [6.993, 0.261, 7.413], [2.021, 5.486, 13.23], [1.807, 9.346, 11.974], [1.627, 2.932, 8.362], [8.802, 3.104, 6.841], [9.924, 9.359, 9.802], [5.395, 8.51, 7.346], [6.852, 3.969, 9.267], [8.772, 2.709, 10.78], [4.16, 6.873, 10.092], [9.749, 0.4, 6.832], [2.838, 5.842, 6.488], [2.775, 2.889, 9.537], [8.138, 6.153, 10.829], [6.551, 6.37, 10.684], [6.639, 9.308, 8.081], [1.596, 1.596, 6.142], [1.645, 4.274, 11.986], [2.412, 4.269, 6.202], [5.738, 8.298, 11.988], [6.436, 1.717, 10.116], [9.667, 7.594, 5.839], [8.064, 9.692, 5.323], [3.167, 5.662, 9.618], [0.899, 9.18, 9.083], [7.376, 5.182, 8.333], [8.53, 5.897, 9.267], [0.028, 4.295, 12.076], [3.809, 1.595, 9.624], [4.534, 6.505, 22.866], [4.204, 8.255, 24.676], [3.055, 10.005, 24.25], [7.012, 4.755, 24.63], [8.744, 6.291, 19.371], [9.457, 8.258, 24.674], [7.055, 10.009, 22.671], [0.775, 2.952, 18.898], [0.391, 1.255, 23.144], [0.748, 6.716, 19.04], [5.648, 4.754, 23.152], [5.99, 6.662, 18.835], [3.058, 3.005, 24.248], [1.76, 4.761, 24.626], [3.163, 1.266, 20.867], [7.061, 6.499, 22.669], [5.77, 10.051, 19.066], [7.197, 9.916, 20.502], [4.531, 3.005, 22.857], [4.53, 10.008, 22.866], [9.782, 6.509, 22.861], [1.759, 1.255, 24.616], [9.456, 4.761, 24.677], [1.916, 10.055, 20.528], [3.093, 8.336, 20.765], [8.311, 6.506, 24.254], [5.646, 1.258, 23.155], [9.454, 1.251, 24.672], [8.309, 3.006, 24.259], [5.824, 8.233, 20.953], [1.806, 3.009, 22.664], [2.033, 3.035, 20.526], [4.616, 4.687, 19.169], [7.061, 3.006, 22.672], [3.263, 10.104, 18.931], [9.782, 3.009, 22.868], [8.781, 3.38, 19.424], [9.932, 1.436, 19.138], [9.776, 10.006, 22.856], [7.015, 8.255, 24.622], [10.177, 4.837, 18.834], [1.806, 10.002, 22.663], [1.81, 6.505, 22.664], [7.209, 2.857, 20.508], [7.138, 6.629, 20.501], [4.2, 1.26, 24.676], [4.476, 8.347, 19.272], [3.058, 6.504, 24.252], [3.273, 4.695, 20.772], [4.533, 1.235, 19.421], [2.087, 6.478, 20.57], [9.297, 1.029, 17.297], [0.708, 4.766, 20.909], [0.634, 1.322, 20.976], [0.397, 4.76, 23.149], [3.428, 2.952, 18.922], [1.762, 8.257, 24.621], [6.616, 5.556, 15.487], [0.63, 8.268, 21.077], [8.309, 10.005, 24.252], [7.012, 1.26, 24.631], [9.817, 8.164, 19.547], [3.483, 6.496, 19.106], [4.202, 4.751, 24.671], [0.395, 8.259, 23.146], [5.644, 8.257, 23.152], [10.422, 4.96, 17.002], [5.888, 1.213, 21.031], [6.2, 4.772, 20.852], [8.359, 1.078, 20.398], [8.394, 8.263, 21.002], [4.568, 4.987, 17.172], [9.349, 5.722, 14.624], [4.723, 9.635, 14.445], [6.825, 8.276, 15.916], [8.052, 9.905, 16.645], [5.485, 6.695, 16.381], [9.547, 8.845, 16.379], [1.666, 7.68, 16.624], [6.646, 0.539, 16.393], [0.04, 1.193, 14.322], [5.894, 2.876, 19.043], [8.714, 2.896, 13.48], [2.328, 3.665, 16.055], [8.259, 9.303, 18.774], [6.096, 2.964, 14.45], [4.418, 8.116, 17.178], [2.572, 8.145, 12.802], [0.368, 9.985, 19.155]]}, "structure_after_r2SCAN": {"cell_angstrom": [10.5, 10.5, 30.0], "elements": "O Si Si O O Si Si O O Si O O O O O O Si Si O O O O O Si O O O O O Si O O Si Si Si O O O O O Si O Si O O Si O Si O O O O O O Si Si Si O Si O Si O O O O O Si Si Si O O O O O Hf O O O O O Hf O Hf O Hf O O O O Hf O O O O O Hf O Hf Hf O Hf O O Hf Hf O O O O Hf O O Hf O O Hf Hf O Hf Hf O Hf Hf O O O Hf O O O O Hf O Hf O O Hf Hf O O O O O O Rb Rb O U U O Rb O Rb O O Rb O Rb O O O", "tags": "10001001011011011111001100001111101001110010110010011001110010110010011122221221212122121122222112222121121211221221121211111121211221122211111111111111111111111", "positions_angstrom": [[1.921, 2.975, 10.86], [0.858, 0.258, 6.71], [0.683, 7.931, 6.362], [0.767, 7.976, 7.992], [3.806, 4.145, 9.42], [5.648, 7.048, 6.617], [1.409, 3.101, 6.775], [4.468, 6.108, 12.477], [6.904, 7.275, 5.564], [3.044, 1.747, 13.05], [0.15, 9.288, 12.31], [8.52, 2.298, 8.238], [3.535, 1.418, 14.512], [5.33, 0.126, 11.588], [2.857, 6.079, 8.082], [2.361, 0.279, 12.41], [3.117, 6.581, 13.285], [4.952, 1.506, 10.789], [8.998, 7.404, 11.39], [1.909, 9.011, 10.357], [10.346, 3.455, 6.517], [1.143, 9.414, 5.828], [1.976, 2.975, 13.182], [9.397, 8.97, 11.277], [4.306, 6.373, 5.961], [8.108, 4.556, 7.016], [7.948, 8.412, 7.649], [8.141, 2.042, 5.764], [8.006, 9.756, 11.71], [7.664, 2.622, 9.594], [8.155, 4.988, 11.889], [2.022, 5.449, 10.737], [5.198, 6.897, 11.283], [8.178, 8.204, 6.028], [6.445, 9.528, 11.232], [1.36, 10.481, 8.233], [1.685, 6.778, 5.834], [4.311, 2.291, 12.073], [6.455, 9.304, 9.649], [3.65, 6.799, 14.79], [8.206, 0.493, 6.318], [6.148, 6.028, 7.765], [9.035, 3.614, 12.102], [6.993, 0.261, 7.413], [2.012, 5.423, 13.19], [1.802, 9.31, 11.961], [1.627, 2.932, 8.362], [8.802, 3.104, 6.841], [9.923, 9.371, 9.803], [5.395, 8.51, 7.346], [6.852, 3.969, 9.267], [8.746, 2.69, 10.78], [4.149, 6.87, 10.067], [9.749, 0.4, 6.832], [2.838, 5.842, 6.488], [2.777, 2.872, 9.528], [8.139, 6.159, 10.799], [6.556, 6.385, 10.644], [6.639, 9.308, 8.081], [1.596, 1.596, 6.142], [1.623, 4.225, 11.968], [2.412, 4.269, 6.202], [5.729, 8.278, 11.979], [6.415, 1.717, 10.105], [9.667, 7.594, 5.839], [8.064, 9.692, 5.323], [3.16, 5.645, 9.608], [0.899, 9.18, 9.083], [7.376, 5.182, 8.333], [8.542, 5.896, 9.247], [0.007, 4.262, 12.047], [3.8, 1.57, 9.63], [4.121, 6.438, 22.749], [3.791, 8.187, 24.56], [2.642, 9.938, 24.134], [6.6, 4.688, 24.513], [8.345, 6.192, 19.242], [9.044, 8.19, 24.557], [6.642, 9.941, 22.554], [0.378, 2.86, 18.798], [-0.021, 1.188, 23.027], [0.367, 6.592, 18.917], [5.235, 4.687, 23.035], [5.613, 6.545, 18.744], [2.645, 2.937, 24.131], [1.348, 4.693, 24.51], [2.743, 1.196, 20.77], [6.648, 6.432, 22.552], [5.342, 10.007, 18.97], [6.786, 9.867, 20.385], [4.118, 2.938, 22.74], [4.117, 9.94, 22.749], [9.37, 6.441, 22.744], [1.346, 1.188, 24.5], [9.043, 4.693, 24.56], [1.508, 9.969, 20.427], [2.699, 8.273, 20.669], [7.898, 6.438, 24.137], [5.233, 1.19, 23.038], [9.041, 1.184, 24.555], [7.897, 2.939, 24.142], [5.425, 8.158, 20.829], [1.393, 2.942, 22.547], [1.622, 2.972, 20.427], [4.22, 4.624, 19.113], [6.649, 2.938, 22.555], [2.848, 10.029, 18.83], [9.369, 2.942, 22.751], [8.365, 3.283, 19.272], [9.542, 1.363, 19.068], [9.363, 9.938, 22.739], [6.602, 8.187, 24.505], [9.775, 4.743, 18.718], [1.393, 9.935, 22.546], [1.397, 6.437, 22.547], [6.8, 2.788, 20.385], [6.778, 6.569, 20.401], [3.788, 1.192, 24.559], [4.075, 8.294, 19.171], [2.645, 6.437, 24.135], [2.861, 4.64, 20.68], [4.108, 1.17, 19.331], [1.666, 6.43, 20.459], [9.138, 0.815, 17.151], [0.286, 4.683, 20.798], [0.215, 1.279, 20.875], [-0.016, 4.692, 23.032], [3.026, 2.899, 18.837], [1.35, 8.19, 24.504], [6.357, 5.359, 15.561], [0.217, 8.161, 20.923], [7.896, 9.937, 24.136], [6.599, 1.192, 24.514], [9.441, 8.096, 19.284], [3.09, 6.442, 19.01], [3.79, 4.684, 24.554], [-0.017, 8.191, 23.029], [5.231, 8.189, 23.035], [10.102, 4.817, 16.892], [5.47, 1.165, 20.921], [5.79, 4.699, 20.744], [7.949, 1.027, 20.313], [7.995, 8.213, 20.787], [4.181, 4.927, 17.11], [8.961, 5.695, 14.629], [4.625, 9.549, 14.469], [6.811, 8.03, 15.951], [8.061, 9.609, 16.548], [5.252, 6.566, 16.385], [9.456, 8.336, 17.021], [1.428, 7.039, 16.472], [6.801, 0.256, 15.857], [-0.087, 1.188, 14.218], [5.494, 2.794, 18.92], [8.655, 2.937, 13.467], [2.066, 3.39, 16.061], [7.818, 9.359, 18.648], [6.103, 2.754, 14.567], [4.174, 8.039, 17.08], [2.549, 8.089, 12.767], [-0.035, 9.95, 19.115]]}, "run_times": ["melt and quench of 2 cells with the learned potential PET-MAD, 64 runs (161 atoms): 2,244 to 7,553 s each on 4 vCPUs (AMD EPYC, Intel Xeon).", "r²SCAN relaxation, 122 runs (161 atoms): 326 to 2,683 s each on 16 vCPUs (AMD EPYC, Intel Xeon).", "HSE06 single point, 2 runs (161 atoms): 611 to 837 s each on 16 vCPUs (AMD EPYC)."]}